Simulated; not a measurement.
{"formula": "PrMg2", "space_group": "Fd-3m", "property": "relaxed structure and formation energy", "method": {"name": "r²SCAN", "program": "our DFT code", "known_error": "On compounds of trivalent lanthanides with 4f in the core in our tests, it missed measured volumes by 1.5% and five formation enthalpies by 0.1 eV per atom on average. Its competing phases and elements may have used one too. Put on one zero, their energies agreed within 0.13 meV per atom in nine of ten, but about one magnetic run in fifty ended in another state."}, "notes": ["A learned potential took the relaxation's first steps, and DFT finished it. No distortion of lower symmetry was looked for, except any that an order of spins or orbitals brings, so the crystal may be unstable against one.", "The hull is built from a list of measured and predicted phases of these elements, in the same method. Most of those were relaxed by a learned potential and then loosely by DFT, which in a few left the potential's cell as it was.", "The states at the Fermi level are averaged over about 0.1 eV.", "The formation energy is relative to double hcp Pr and hcp Mg.", "Pr is calculated as trivalent, with its 4f electrons held in the core, so their moment and levels are left out. Its PAW file is pslibrary's, regenerated with an added f projector that was set by agreement with VASP.", "Holding 4f in the core leaves false steps in formation energy from one lanthanide to the next. The energy above the hull mostly cancels these steps. A frozen 4f shell overstates the lanthanides' contraction. In our r²SCAN tests against measured cells, insulators' volumes were typically 2% too large with Pr or Nd and 1 to 2% too small with Dy to Tm, against 0.5% too large with Y, La or Lu."], "structure": {"origin_choice": 2, "cell": {"a": 8.719}, "sites": [["Pr", "8a", 0.125, 0.125, 0.125], ["Mg", "16d", 0.5, 0.5, 0.5]], "relaxed_in": "r²SCAN", "before_relaxation": {"source": "a measured one from the Crystallography Open Database", "space_group": "Fd-3m", "origin_choice": 2, "cell": {"a": 8.689}, "sites": [["Pr", "8a", 0.125, 0.125, 0.125], ["Mg", "16d", 0.5, 0.5, 0.5]]}}, "values": {"formation_energy_eV_per_atom": -0.137, "energy_above_hull_meV_per_atom": 7, "band_gap_eV": 0.0, "states_at_fermi_level_per_eV_per_atom": 0.91, "unenhanced_sommerfeld_coefficient_mJ_per_K2_per_mol_of_atoms": 2.14, "density_g_per_cm3": 3.8, "volume_Å3_per_atom": 27.61, "magnetic_order_without_4f_moments": "none", "dimensions_of_bonding": 3, "is_polar": false, "nearest_neighbours_Å": {"Mg–Mg": 3.08, "Pr–Mg": 3.61}, "neighbours": {"Pr": "12 Mg at 3.61 Å and 4 Pr at 3.78 Å", "Mg": "6 Mg at 3.08 Å and 6 Pr at 3.61 Å [icosahedron]"}, "lowest_mixture_of_other_formulas": [{"formula": "PrMg3", "space_group": "Fm-3m", "share_of_atoms": 0.667, "formation_energy_eV_per_atom": -0.151, "structure_is_from": "the Materials Project"}, {"formula": "PrMg", "space_group": "Pm-3m", "share_of_atoms": 0.333, "formation_energy_eV_per_atom": -0.131, "structure_is_from": "the Materials Project"}], "energy_above_that_mixture_meV_per_atom": 7}, "measured": ["Measured at an unlisted temperature: a = 8.689 Å (Nat. Phys. Lab., Symposium 1, 2, 1959; COD 1523880). The relaxed volume is 1.0% larger.", "The measured magnetic order is ferromagnetic, by neutron diffraction, on a polycrystal (Loidl et al., Journal of Applied Physics, 1981). The calculation holds the 4f electrons of Pr in the core, and so leaves out their moments.", "A real order can be non-collinear, or repeat over a longer distance than any of the few arrangements that are calculated.", "Measured: volume 27.33 Å³/atom (diffraction)."], "notes_on_the_results": {"notes": ["Only estimates put some other structures of this formula higher, so one may still be lower. They rest partly on a stored DFT result in VASP's r²SCAN, shifted by a fit to the scale of our DFT code's r²SCAN, and partly on a structure that a learned potential relaxed, and DFT didn't. The nearest are in space groups P6_3/mmc and P6/mmm, and are estimated to lie about 20 and 40 meV per atom higher.", "The relaxed crystal is itself among the listed phases, one from the Materials Project, and the Materials Project or the COD lists a sample in its space group.", "No lower state came from starting with parallel or opposed spins. The first, coarse run had moments, which died in the relaxation."]}, "run_times": {"relaxation_and_ground_state": ["The learned potential PET-OMat, first guess at the structure, which DFT may not use (6 atoms): 13 s on 4 vCPUs (AMD EPYC).", "Our DFT code, r²SCAN single point, 10 runs: from 5 s (6 atoms, 6×6×6 k-mesh, light settings) to 21 s (12 atoms, 108 k-points, spin-polarised, light settings) on 4 vCPUs (AMD EPYC), summing to 95 s.", "Our DFT code, r²SCAN relaxation, 2 runs (6 atoms, 6×6×6 k-mesh, spin-polarised, 4 steps): 11 to 14 s each on 4 vCPUs (AMD EPYC).", "Our DFT code, r²SCAN single point with band energies (6 atoms, 7×7×7 k-mesh, bands at 68 k-points): 8 s on 4 vCPUs (AMD EPYC).", "Together these used 9.4 vCPU-minutes."]}}